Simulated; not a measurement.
{"material": "Gd on 4H-SiC(0001)", "family": "contacts to silicon carbide", "design": {"semiconductor": "4H-SiC", "face": "(0001)", "contact": "Gd"}, "name": "Gd on 4H-SiC(0001)", "semiconductor": "4H-SiC", "semiconductor_face": "(0001)", "contact": "Gd", "contact_structure": "hcp", "contact_space_group": "P6_3/mmc", "spin": "none, so any magnetic order is left out", "terminating_element": null, "segregated_element": null, "method": "Periodic cells of alternating semiconductor and contact, each with two interfaces and its own orientation of the contact, which takes the strain. The learned potential PET-MAD chose each cell's endings and arrangement. Our DFT code then relaxed all but the semiconductor's middle in r²SCAN (PAW, 480 eV). A barrier joins r²SCAN's Fermi level to the bulk's HSE06 band edges through the electrostatic potential in that middle, with spin–orbit coupling in the valence edge. It is the named face's, and the interface energy is the mean of that face's and the opposite one's. The interface energy is against the bulk semiconductor and the strained contact, whose strain energy is the learned potential's, at the chemical potentials given, which are in the middle of any range that is left free, and against the pure element for any added atoms. That with no reservoir has each cell at the potentials that favour it least, of those that the two crystals allow. A relaxation has settled once its forces are under 0.12 eV/Å and the next step promises under 0.03 eV, or once they are under 0.35 eV/Å and two steps have gained under 0.03 eV.", "check_against_measurements": {"summary": "This method failed its comparison with measurements on such contacts. Against 8 published barriers of cleanly laid or reacted contacts on bare 6H-SiC, it was 0.39 eV off (root mean square), and 0.18 eV too high on average. Seven more, on oxygen-covered 3C-SiC, were 0.71 eV too low. Over all 15, the difference between two contacts was 0.51 eV off, which is worse than the 0.41 eV of predicting none, and had the right sign in only 12 of 23 pairs that differ by 0.2 eV or more. Most compounds, and interface energies, are unchecked. The calculated gaps are 0.11 to 0.14 eV under the measured ones in Hara's thesis (Kyoto University). So these values are this method's, and aren't known to be a real contact's.", "properties": {}}, "known_limit": "Where our DFT code holds a lanthanide's 4f shell in the core, it uses pslibrary's PAW files with an added f projector. That projector was set by agreement with VASP, so a repeat in VASP isn't wholly independent.", "notes": ["with one cell, the barrier is that of the arrangement found, and another search could give a different one", "on this polar face the barrier is rough, as the potential's slope in the semiconductor's middle is followed in a straight line to the face", "the 4f electrons of Gd are held in the core, as for a trivalent atom", "every interface is clean and at 0 K; the search lets the outer 3 to 4 Å of each crystal mix, which for a reactive metal can take up most or all of the contact, as that may be only 11 Å thick", "the search is short and can miss the lowest arrangement, and the barriers have no image lowering or band bending", "the k-mesh is shifted to leave out the zone's centre, so states at a band's very edge aren't sampled; a negative barrier means that the Fermi level lies in the band, and its size is rough", "VASP supplied the band edges' small steps from the k-mesh to the true extrema, and the spin–orbit shift", "the learned potential was given Y in place of Gd", "the search could add or remove outer atoms, so the element that meets the contact needn't be the one that usually ends this face"], "electron_barrier_eV": 1.18, "hole_barrier_eV": 1.96, "hse06_band_gap_eV": 3.14, "interface_energy_J_per_m2": 0.63, "interface_energy_with_no_reservoir_J_per_m2": 0.63, "values_are": "means over the cells", "cells_without_a_result": 0, "barrier_standard_error_eV": 0.27, "barrier_standard_error_is": "from the 0.27 eV by which such a contact's cells usually scatter", "chemical_potentials_against_the_elements_eV": {"Si": -0.36, "C": -0.36, "Gd": 0.0}, "cells": [{"contact_face": "(0001)", "contact_strains_percent": [-3.2, -3.2], "area_angstrom2": 32.8, "formula": "C33Gd15Si33", "electron_barrier_eV": 1.18, "hole_barrier_eV": 1.96, "interface_energy_J_per_m2": 0.63, "rough_electron_barrier_at_the_opposite_face_eV": 1.7, "k_mesh": [6, 6, 1], "largest_force_eV_per_angstrom": 0.09, "relaxation_settled": true, "thickest_mixed_layer_angstrom": 0.0, "contact_atoms": 15, "contact_atoms_over_3.6_angstrom_from_the_semiconductors": 8, "structure_from_the_learned_potential": {"lattice_angstrom": [[6.152, 0.0, 0.0], [-3.076, 5.327, 0.0], [-3.958, 2.423, 34.944]], "species": ["Gd", "Gd", "Gd", "Gd", "Gd", "Gd", "C", "C", "C", "C", "Si", "Si", "Si", "Si", "C", "C", "C", "C", "Si", "Si", "Si", "Si", "C", "C", "C", "C", "Si", "Si", "Si", "Si", "C", "C", "C", "C", "Si", "Si", "Si", "Si", "C", "C", "C", "C", "Si", "Si", "Si", "Si", "C", "C", "C", "C", "Si", "Si", "Si", "Si", "C", "C", "C", "C", "Si", "Si", "Si", "Si", "C", "C", "C", "C", "Si", "Si", "Si", "Si", "C", "Si", "Gd", "Gd", "Gd", "Gd", "Gd", "Gd", "Gd", "Gd", "Gd"], "cartesian_positions_angstrom": [[1.011, 1.823, -15.41], [-2.019, 3.539, -15.406], [0.981, 5.301, -15.395], [-0.025, 0.013, -12.652], [3.053, 1.786, -12.5], [-0.018, 3.554, -12.207], [4.603, 2.653, -10.452], [1.544, 2.659, -10.452], [3.071, 0.008, -10.453], [-3.078, 5.326, -10.335], [1.552, 4.449, -9.784], [0.0, 1.755, -9.782], [-1.56, 4.446, -9.784], [3.074, 1.772, -9.738], [1.528, 4.434, -7.878], [-1.531, 4.432, -7.878], [-0.002, 1.782, -7.876], [3.074, 1.774, -7.859], [4.618, 0.883, -7.245], [3.074, 3.556, -7.247], [1.532, 0.883, -7.246], [-0.0, 3.55, -7.243], [-0.0, 3.551, -5.348], [1.537, 0.886, -5.351], [3.076, 3.552, -5.351], [4.615, 0.887, -5.35], [1.537, 4.438, -4.726], [3.075, 1.775, -4.728], [-1.538, 4.438, -4.726], [0.0, 1.776, -4.726], [1.538, 4.44, -2.836], [3.076, 1.776, -2.836], [-1.538, 4.44, -2.836], [0.0, 1.776, -2.836], [0.0, 0.0, -2.205], [-1.538, 2.664, -2.205], [3.076, 0.0, -2.205], [1.538, 2.664, -2.205], [0.0, 0.0, -0.312], [-1.538, 2.664, -0.312], [3.076, 0.0, -0.312], [1.538, 2.664, -0.312], [1.538, 4.44, 0.312], [3.076, 1.776, 0.312], [-1.538, 4.44, 0.312], [0.0, 1.776, 0.312], [1.538, 4.44, 2.199], [3.076, 1.776, 2.199], [-1.538, 4.44, 2.199], [0.0, 1.776, 2.199], [0.0, 3.552, 2.83], [1.538, 0.888, 2.83], [3.076, 3.552, 2.83], [4.614, 0.888, 2.83], [0.005, 3.557, 4.728], [1.542, 0.878, 4.727], [3.077, 3.559, 4.739], [4.607, 0.89, 4.73], [1.538, 4.445, 5.356], [3.066, 1.782, 5.348], [-1.53, 4.433, 5.364], [0.005, 1.776, 5.32], [0.0, 1.766, 7.176], [3.048, 1.795, 7.236], [1.533, 4.444, 7.274], [-1.517, 4.394, 7.293], [-3.05, 5.334, 7.824], [3.076, 0.034, 7.862], [1.499, 2.648, 7.892], [4.617, 2.58, 7.895], [4.721, 2.348, 9.726], [0.355, 2.36, 10.145], [-1.448, 4.688, 10.272], [1.671, 5.256, 10.346], [2.838, 2.27, 11.14], [0.044, 2.462, 13.267], [3.253, 4.289, 13.824], [3.249, 0.576, 13.903], [2.135, 2.436, 16.598], [-0.866, 4.154, 16.64], [5.294, 0.691, 16.628]]}, "structure_relaxed_in_r2scan": {"lattice_angstrom": [[6.152, 0.0, 0.0], [-3.076, 5.327, 0.0], [-3.97, 2.469, 34.939]], "species": ["Gd", "Gd", "Gd", "Gd", "Gd", "Gd", "C", "C", "C", "C", "Si", "Si", "Si", "Si", "C", "C", "C", "C", "Si", "Si", "Si", "Si", "C", "C", "C", "C", "Si", "Si", "Si", "Si", "C", "C", "C", "C", "Si", "Si", "Si", "Si", "C", "C", "C", "C", "Si", "Si", "Si", "Si", "C", "C", "C", "C", "Si", "Si", "Si", "Si", "C", "C", "C", "C", "Si", "Si", "Si", "Si", "C", "C", "C", "C", "Si", "Si", "Si", "Si", "C", "Si", "Gd", "Gd", "Gd", "Gd", "Gd", "Gd", "Gd", "Gd", "Gd"], "cartesian_positions_angstrom": [[0.979, 1.795, -15.486], [-2.005, 3.573, -15.492], [1.029, 5.273, -15.433], [-0.013, 0.023, -12.668], [3.058, 1.793, -12.537], [-0.011, 3.56, -12.179], [4.597, 2.654, -10.451], [1.549, 2.658, -10.45], [3.073, 0.018, -10.45], [-3.078, 5.328, -10.33], [1.556, 4.452, -9.779], [-0.002, 1.753, -9.778], [-1.561, 4.452, -9.778], [3.073, 1.776, -9.739], [1.528, 4.436, -7.874], [-1.532, 4.434, -7.874], [-0.002, 1.785, -7.873], [3.074, 1.776, -7.864], [4.616, 0.886, -7.246], [3.074, 3.556, -7.247], [1.532, 0.886, -7.247], [-0.001, 3.552, -7.239], [-0.001, 3.552, -5.343], [1.536, 0.887, -5.349], [3.075, 3.552, -5.349], [4.613, 0.888, -5.348], [1.537, 4.439, -4.726], [3.075, 1.776, -4.728], [-1.538, 4.439, -4.726], [-0.001, 1.776, -4.726], [1.538, 4.44, -2.836], [3.076, 1.776, -2.836], [-1.538, 4.44, -2.836], [0.0, 1.776, -2.836], [0.0, 0.0, -2.205], [-1.538, 2.664, -2.205], [3.076, 0.0, -2.205], [1.538, 2.664, -2.205], [0.0, 0.0, -0.312], [-1.538, 2.664, -0.312], [3.076, 0.0, -0.312], [1.538, 2.664, -0.312], [1.538, 4.44, 0.312], [3.076, 1.776, 0.312], [-1.538, 4.44, 0.312], [0.0, 1.776, 0.312], [1.538, 4.44, 2.199], [3.076, 1.776, 2.199], [-1.538, 4.44, 2.199], [0.0, 1.776, 2.199], [0.0, 3.552, 2.83], [1.538, 0.888, 2.83], [3.076, 3.552, 2.83], [4.614, 0.888, 2.83], [0.0, 3.547, 4.724], [1.534, 0.874, 4.73], [3.076, 3.552, 4.733], [4.6, 0.883, 4.726], [1.535, 4.436, 5.348], [3.061, 1.776, 5.351], [-1.532, 4.426, 5.366], [-0.007, 1.767, 5.329], [-0.023, 1.75, 7.188], [3.042, 1.776, 7.241], [1.538, 4.42, 7.252], [-1.52, 4.388, 7.29], [-3.055, 5.308, 7.847], [3.088, 0.008, 7.869], [1.488, 2.636, 7.883], [4.597, 2.577, 7.906], [4.702, 2.37, 9.757], [0.368, 2.389, 10.143], [-1.447, 4.736, 10.28], [1.659, 5.314, 10.382], [2.831, 2.352, 11.326], [0.037, 2.46, 13.249], [3.426, 4.436, 13.858], [3.432, 0.449, 13.932], [2.119, 2.499, 16.424], [-0.848, 4.195, 16.687], [5.337, 0.762, 16.642]]}}], "run_times": ["structure search with the learned potential PET-MAD (81 atoms): 492 s on 16 vCPUs (AMD EPYC).", "r²SCAN relaxation in our DFT code (81 atoms): 279 s on 16 vCPUs (Intel Xeon).", "r²SCAN single point in our DFT code (81 atoms): 245 s on 16 vCPUs (Intel Xeon)."]}